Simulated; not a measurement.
{"formula": "Co2RhAl8", "space_group": "Immm", "property": "optical response and colour of a metal", "method": {"name": "r²SCAN", "program": "dft", "known_error": "In our tests on 21 metals, its reflectance near 633 nm missed the measured one by 4 percentage points in the median, but by 19 to 28 in copper, TiN and AuAl₂, and in an earlier test by 38 in VN."}, "notes": ["The spectrum is that of independent particles, without local fields or spin–orbit coupling. The free electrons' damping isn't calculated, but taken as 0.1 eV. The transitions between bands are smeared by 0.1 eV, and their lifetimes, which would smooth peaks and dips, are left out.", "A reflectance is a flat surface's at normal incidence, and the colour is that of its mirror reflection in daylight. They and ε are means over polarisations. The film is free-standing and has that mean ε, and the sunlight is AM1.5G. The sphere is far smaller than the wavelength, and a value for a range is a mean over photon energy. The dip is the lowest clear local minimum from 390 to 750 nm, and its place is only rough.", "The lowest plasmon is taken as the first energy at which ε₁ rises through zero with an ε₂ under 2, or under 5 if that zero is sharp. The strongest peak of energy loss can lie far higher. Over 8 eV ε₁ often grazes zero, so the plasmon can be many eV wide, and another zero could have counted. Its energy hasn't been tested against measurement.", "The remaining notes are on the crystal's structure and ground state.", "r²SCAN puts the magnetic metals Cr, Fe and Co too low in energy beside many of their compounds, so one that has been made can seem unstable, most of all where that element is among its competing phases."], "values": {"unscreened_plasma_energy_of_free_electrons_eV": 3.94, "least_unscreened_plasma_energy_over_polarisations_eV": 3.36, "polarisation_of_plasmon_and_onset": "along a", "lowest_plasmon_eV": 18.05, "interband_onset_eV": null, "reflectance_percent": {"450 nm": 51, "550 nm": 48, "633 nm": 47, "650 nm": 47}, "permittivity_at_633_nm": {"ε1": 8.0, "ε2": 17}, "dip_in_reflectance": {"wavelength_nm": 600, "reflectance_percent": 46}, "interband_ε2": {"0.5 eV": 47, "0.75 eV": 57, "1 eV": 25, "1.25 eV": 17, "1.5 eV": 17, "2 eV": 17, "3 eV": 19, "5 eV": 15}, "colour_CIELAB": {"L*": 75, "a*": 0, "b*": -3, "C*": 3}, "sunlight_absorbed_by_an_opaque_piece_percent": 46, "daylight_through_a_10_nm_film_percent": 23, "width_of_hyperbolic_range_eV": 0.0, "absorption_of_a_small_sphere_in_water_um2_per_um3": {"400 to 700 nm": 11, "700 to 1350 nm": 6.3}, "mean_interband_ε2_from_800_to_2500_nm": 32}, "structure": {"cell": {"a": 3.907, "b": 6.737, "c": 11.528}, "sites": [["Co", "4i", 0, 0, 0.3114], ["Rh", "2a", 0, 0, 0], ["Al", "4h", 0, 0.1904, 0.5], ["Al", "4j", 0.5, 0, 0.1507], ["Al", "8l", 0, 0.2821, 0.163]], "relaxed_in": "r²SCAN", "starting_structure": "a calculated one from the Alexandria database"}, "ground_state": {"method": "r²SCAN", "program": "dft", "energy_above_hull_meV_per_atom": 87, "magnetic_order": "none"}, "notes_on_the_results": {"notes": ["The free electrons' plasma energy is 3.94 eV (4.4 along a, 4.0 along b and 3.4 along c). The plasmon is given for light polarised along a, where the crystal conducts best. That polarisation's ε₁ first rises through zero at 1.42 eV, but with an ε₂ of 14 that is too damped to count as a plasmon. The lowest zero that is sharp, or has little loss, is the plasmon at 18.05 eV.", "Up to 8 eV, the mean ε₂ of the transitions between bands has a local peak of 21 at 2.7 eV. For light polarised along a, the ε₂ of the transitions between bands is already over 1 at 0.3 eV, the lowest energy that is looked at, so no onset is given. A clear window, in which it stays under 1 just above the plasmon, is looked for only where the plasmon lies under 5 eV.", "At 633 nm, depending on the polarisation, it reflects 44% along a, 49% along b and 47% along c, a contrast of 5 points.", "The absorption of a small sphere of it in water has no strong, clear peak between 0.5 and 5 eV, but rises to 37 μm² per μm³ by 5 eV. The sphere's plasmon needs ε₁ near −3.5 and a small ε₂.", "From 3.66 eV to 4.67 eV, ε₁ is negative for one polarisation and positive for another, and that is the widest of several such stretches. But to count as hyperbolic it has to be larger in size than ε₂ in both, and no such range is 0.05 eV wide. Within that stretch it comes nearest at 4.12 eV, where ε is 3.0 + 14i along a, −4.9 + 19i along b and 1.8 + 14i along c."]}, "run_times": {"this_property": ["r²SCAN single point with independent-particle optics (11 atoms, 384 k-points, 102 bands, k·p interpolation between the k-points): 2.4 min on 4 vCPUs (Intel Xeon)."]}}